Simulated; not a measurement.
{"formula": "HfZrAl2", "space_group": "P4/mmm", "property": "optical response and colour of a metal", "method": {"name": "r²SCAN", "program": "dft", "known_error": "In our tests on 21 metals, its reflectance near 633 nm missed the measured one by 4 percentage points in the median, but by 19 to 28 in copper, TiN and AuAl₂, and in an earlier test by 38 in VN."}, "notes": ["The spectrum is that of independent particles, without local fields or spin–orbit coupling. The free electrons' damping isn't calculated, but taken as 0.1 eV. The transitions between bands are smeared by 0.1 eV, and their lifetimes, which would smooth peaks and dips, are left out.", "A reflectance is a flat surface's at normal incidence, and the colour is that of its mirror reflection in daylight. They and ε are means over polarisations. The film is free-standing and has that mean ε, and the sunlight is AM1.5G. The sphere is far smaller than the wavelength, and a value for a range is a mean over photon energy.", "The lowest plasmon is taken as the first energy at which ε₁ rises through zero with an ε₂ under 2, or under 5 if that zero is sharp. The strongest peak of energy loss can lie far higher. Over 8 eV ε₁ often grazes zero, so the plasmon can be many eV wide, and another zero could have counted. Its energy hasn't been tested against measurement."], "values": {"unscreened_plasma_energy_of_free_electrons_eV": 5.34, "least_unscreened_plasma_energy_over_polarisations_eV": 4.49, "polarisation_of_plasmon_and_onset": "across c", "lowest_plasmon_eV": 16.63, "interband_onset_eV": null, "reflectance_percent": {"450 nm": 47, "550 nm": 48, "633 nm": 49, "650 nm": 50}, "permittivity_at_633_nm": {"ε1": 1.1, "ε2": 16}, "interband_ε2": {"0.5 eV": 39, "0.75 eV": 36, "1 eV": 22, "1.25 eV": 17, "1.5 eV": 17, "2 eV": 16, "3 eV": 15, "5 eV": 9.9}, "colour_CIELAB": {"L*": 75, "a*": 1, "b*": 1, "C*": 1}, "sunlight_absorbed_by_an_opaque_piece_percent": 43, "daylight_through_a_10_nm_film_percent": 28, "width_of_hyperbolic_range_eV": 0.0, "absorption_of_a_small_sphere_in_water_um2_per_um3": {"400 to 700 nm": 15, "700 to 1350 nm": 7.1}, "mean_interband_ε2_from_800_to_2500_nm": 25}, "structure": {"cell": {"a": 3.011, "c": 8.343}, "sites": [["Hf", "1a", 0, 0, 0], ["Zr", "1b", 0, 0, 0.5], ["Al", "2h", 0.5, 0.5, 0.2469]], "relaxed_in": "r²SCAN", "starting_structure": "a calculated one from the Alexandria database"}, "ground_state": {"method": "r²SCAN", "program": "dft", "energy_above_hull_meV_per_atom": 83, "magnetic_order": "none"}, "notes_on_the_results": {"notes": ["The free electrons' plasma energy is 5.34 eV (5.7 across c and 4.5 along c). The plasmon is given for light polarised across c, where the crystal conducts best. That polarisation's ε₁ first rises through zero at 1.82 eV, but with an ε₂ of 18 that is too damped to count as a plasmon. The lowest zero that is sharp, or has little loss, is the plasmon at 16.63 eV.", "For light polarised across c, the ε₂ of the transitions between bands is already over 1 at 0.3 eV, the lowest energy that is looked at, so no onset is given. A clear window, in which it stays under 1 just above the plasmon, is looked for only where the plasmon lies under 5 eV.", "At 633 nm, depending on the polarisation, it reflects 50% across c and 47% along c, a contrast of 3 points.", "The absorption of a small sphere of it in water has no strong, clear peak between 0.5 and 5 eV, but rises to 52 μm² per μm³ by 5 eV. The sphere's plasmon needs ε₁ near −3.5 and a small ε₂.", "From 2.96 eV to 3.73 eV, ε₁ is negative for one polarisation and positive for another, and that is the widest of several such stretches. But to count as hyperbolic it has to be larger in size than ε₂ in both, and no such range is 0.05 eV wide. Within that stretch it comes nearest at 3.52 eV, where ε is 1.8 + 15i across c and −1.3 + 11i along c.", "The remaining notes are on the crystal's structure and ground state.", "Another structure of this formula, one from Alexandria in space group Amm2, lies 50 meV per atom below the crystal."]}, "run_times": {"this_property": ["r²SCAN single point with independent-particle optics (4 atoms, 768 k-points, 192-point k-mesh for the optics, 57 bands, k·p interpolation between the k-points): 61 s on 4 vCPUs (Intel Xeon)."]}}